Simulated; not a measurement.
{"conductor": "Ni (fcc)", "space_group": "Fm-3m (225)", "shape": "a free-standing (110) film", "atoms_in_the_bare_cut's_repeat": "Ni6", "nominal_thickness_nm_at_PBEsol's_lattice": 0.73, "series": ["The (110) films of Ni (fcc)", "Conductors' bare films of about 0.7 nm in thickness"], "about": "The ballistic conductance counts the channels that are open along the current, with the atoms at rest. It's the most that this perfect periodic structure could pass, with ideal contacts, and isn't a resistivity: a real line conducts far less once it's longer than a mean free path, and roughness can scatter its surface's states most.", "method": "Plane-wave PAW DFT in VASP, in PBEsol, r²SCAN and RPBE, at 450 eV, with the datasets Ni, about 15 Å of vacuum and no dipole correction. The structure is PBEsol's, and in r²SCAN and RPBE it's scaled evenly to that method's own bulk volume, without being relaxed again. The self-consistent run, which gives the work function, has a Gaussian smearing of 0.06 eV, and k-points that span 60 Å or more. In its fixed potential we took the bands and their slopes at 2223 k-points in PBEsol, on a mesh that is 3 times as fine near the Fermi level. Our own script then continued each level linearly across its cell of that mesh, found the chemical potential at 300 K, and averaged the number of open channels over the electrons' energies. The bulk's values are calculated likewise, along the same direction. The nominal thickness is that of a layer that holds the conductor's atoms at the bulk's mean volume for an atom. The excess energy is at 0 K, over as much of the bulk crystal as its atoms make. 1 fΩ m² is 10⁻¹⁵ Ω m², and one quantum is 77.5 µS.", "structure_found_by": "It's a flat cut through the crystal. It keeps PBEsol's bulk lattice along its plane, in the shortest repeat. PBEsol relaxed all its atoms, both as cut and from a shaken start with no symmetry. The shaken one ended no lower, to within 4 meV, so PBEsol then relaxed the other. Longer repeats and other packings weren't searched, so it needn't be the lowest form, and a real film might reconstruct or break up. PBEsol's relaxation has 0.1 eV of smearing, and k-points that span 40 Å or more. With those it also tried a start with parallel moments and one with mixed signs. As in the bulk, it was relaxed with moments, and the lowest state was kept. The other methods start from its moments. Each method's final run also started from larger moments, whose state is taken, with no further relaxation, if it's over 3 meV lower. Another magnetic order may be lower still.", "tests": "Our sums gave free electrons' exact conductance within 1% in one, two and three dimensions, but they can miscount at a node or a small gap, usually upwards, unless the mesh there is very fine. Several metals' bulk conductances are within about 1% of those that a second code, our DFT code, gave by another method, and CoSi's and CuAl2's within 3%. A finer mesh moved most tested bulks' by at most about 1%. In seven films, of Cu, Ru, Mo, NiAl, MoP, CoSi and NbAs, a cutoff of 600 eV, 5 Å more vacuum, denser k-points or a finer mesh for the bands moved r²SCAN's conductance by at most 1.1%, its excess energy by 0.4% and its work function by 0.03 eV (0.7%). ", "lab_check": "The conductance hasn't been checked against measurements. The work functions missed our check, on 24 clean faces of ten elements, in films of 1.5 nm or more, against Derry, Kern and Worth's recommended values (as arXiv:1902.07811 quotes them). On average r²SCAN's were 0.28 eV (5.9%) off, PBEsol's 0.20 eV (4.2%) and RPBE's 0.41 eV (8.7%), mostly too low, where our mark was 5%. Their changes between faces were 38 to 43% off, against a mark of 35%, though about 89% had the right sign.", "results": {"PBEsol": {"ballistic_conductance_along": {"[1-10]": {"in_quanta_of_2e2_over_h_per_nm_of_width": 15.2, "per_area_of_the_cross_section_per_fOhm_m2": 1.61, "the_bulk's_per_fOhm_m2": 1.9, "over_the_bulk's": 0.845, "quanta_with_the_chemical_potential_shifted_by_eV": {"-0.2": 14.1, "-0.1": 14.5, "+0.1": 15.6, "+0.2": 15.2}, "percent_in_the_up_spin": 34, "conductivity_over_the_bulk's_if_all_states_had_one_lifetime": 0.849}, "[001]": {"in_quanta_of_2e2_over_h_per_nm_of_width": 13.4, "per_area_of_the_cross_section_per_fOhm_m2": 1.41, "the_bulk's_per_fOhm_m2": 1.94, "over_the_bulk's": 0.727, "quanta_with_the_chemical_potential_shifted_by_eV": {"-0.2": 11.2, "-0.1": 12.3, "+0.1": 13.6, "+0.2": 12.3}, "percent_in_the_up_spin": 34, "conductivity_over_the_bulk's_if_all_states_had_one_lifetime": 0.679}}, "density_of_states_at_the_chemical_potential_per_eV_and_atom_of_the_conductor": 1.76, "the_bulk's_density_of_states": 1.67, "work_function_eV": 4.58, "excess_energy_eV_per_atom": 0.476, "excess_energy_per_nominal_surface_J_m2": 2.7, "moments_in_the_atoms'_spheres_muB": {"least": 0.62, "most": 0.75, "sum": 4.0}}, "r²SCAN": {"lengths_scaled_by": 1.0049, "ballistic_conductance_along": {"[1-10]": {"in_quanta_of_2e2_over_h_per_nm_of_width": 14.7, "per_area_of_the_cross_section_per_fOhm_m2": 1.55, "the_bulk's_per_fOhm_m2": 1.7, "over_the_bulk's": 0.911, "quanta_with_the_chemical_potential_shifted_by_eV": {"-0.2": 14.2, "-0.1": 15.0, "+0.1": 14.7, "+0.2": 14.6}, "percent_in_the_up_spin": 35, "conductivity_over_the_bulk's_if_all_states_had_one_lifetime": 0.964}, "[001]": {"in_quanta_of_2e2_over_h_per_nm_of_width": 12.9, "per_area_of_the_cross_section_per_fOhm_m2": 1.35, "the_bulk's_per_fOhm_m2": 1.68, "over_the_bulk's": 0.803, "quanta_with_the_chemical_potential_shifted_by_eV": {"-0.2": 11.4, "-0.1": 13.2, "+0.1": 12.5, "+0.2": 12.3}, "percent_in_the_up_spin": 35, "conductivity_over_the_bulk's_if_all_states_had_one_lifetime": 0.786}}, "density_of_states_at_the_chemical_potential_per_eV_and_atom_of_the_conductor": 0.947, "the_bulk's_density_of_states": 1.2, "work_function_eV": 4.12, "excess_energy_eV_per_atom": 0.443, "excess_energy_per_nominal_surface_J_m2": 2.49, "moments_in_the_atoms'_spheres_muB": {"least": 0.67, "most": 0.86, "sum": 4.48}}, "RPBE": {"lengths_scaled_by": 1.026, "ballistic_conductance_along": {"[1-10]": {"in_quanta_of_2e2_over_h_per_nm_of_width": 15.1, "per_area_of_the_cross_section_per_fOhm_m2": 1.56, "the_bulk's_per_fOhm_m2": 1.74, "over_the_bulk's": 0.892, "quanta_with_the_chemical_potential_shifted_by_eV": {"-0.2": 13.6, "-0.1": 14.0, "+0.1": 14.6, "+0.2": 14.5}, "percent_in_the_up_spin": 33, "conductivity_over_the_bulk's_if_all_states_had_one_lifetime": 0.907}, "[001]": {"in_quanta_of_2e2_over_h_per_nm_of_width": 13.2, "per_area_of_the_cross_section_per_fOhm_m2": 1.36, "the_bulk's_per_fOhm_m2": 1.76, "over_the_bulk's": 0.77, "quanta_with_the_chemical_potential_shifted_by_eV": {"-0.2": 10.4, "-0.1": 11.5, "+0.1": 12.8, "+0.2": 11.6}, "percent_in_the_up_spin": 32, "conductivity_over_the_bulk's_if_all_states_had_one_lifetime": 0.726}}, "density_of_states_at_the_chemical_potential_per_eV_and_atom_of_the_conductor": 1.63, "the_bulk's_density_of_states": 1.73, "work_function_eV": 4.2, "excess_energy_eV_per_atom": 0.369, "excess_energy_per_nominal_surface_J_m2": 1.99, "moments_in_the_atoms'_spheres_muB": {"least": 0.64, "most": 0.78, "sum": 4.16}}}, "agreement_on_the_conductance_per_area": {"[1-10]": {"range_across_methods_as_percent_of_their_mean": 4, "it_is": "below the bulk's in every method"}, "[001]": {"range_across_methods_as_percent_of_their_mean": 4, "it_is": "below the bulk's in every method"}}, "inside_the_film": {"about": "In PBEsol. The shares of the conductance along [1-10] weigh each state by its projections on the atoms' spheres, which favour d orbitals.", "layers": 6, "spacings_of_the_top_layers_in_the_bulk_and_here_A": [[1.224, 1.104], [1.224, 1.247], [1.224, 1.223]], "percent_of_the_conductance_by_layer_from_the_top": [["Ni", 17.9], ["Ni", 18.5], ["Ni", 13.6], ["Ni", 13.6], ["Ni", 18.5], ["Ni", 17.9]]}, "structure_in_PBEsol": {"repeat_A": [[2.4478, 0.0, 0.0], [0.0, 3.4617, 0.0]], "currents'_directions": {"[1-10]": [1.0, 0.0, 0.0], "[001]": [0.0, 1.0, 0.0]}, "atoms_A": [["Ni", 1.224, 1.731, 7.587], ["Ni", 0.0, 0.0, 8.691], ["Ni", 1.224, 1.731, 9.938], ["Ni", 0.0, 0.0, 11.162], ["Ni", 1.224, 1.731, 12.409], ["Ni", 0.0, 0.0, 13.513]], "their_moments_muB": [0.76, 0.64, 0.64, 0.64, 0.64, 0.76]}, "run_times": ["PBEsol relaxation of a bulk crystal, in VASP, 2 runs (1 atoms): 11 to 24 s each on 16 vCPUs (AMD EPYC, Intel Xeon).", "PBEsol bands of a bulk crystal, in VASP (1 atoms): 44 s on 16 vCPUs (AMD EPYC).", "r²SCAN relaxation of a bulk crystal, in VASP, 2 runs (1 atoms): 54 to 55 s each on 16 vCPUs (AMD EPYC, Intel Xeon).", "r²SCAN bands of a bulk crystal, in VASP (1 atoms): 229 s on 16 vCPUs (AMD EPYC).", "RPBE relaxation of a bulk crystal, in VASP, 2 runs (1 atoms): 16 to 18 s each on 16 vCPUs (AMD EPYC, Intel Xeon).", "RPBE bands of a bulk crystal, in VASP (1 atoms): 101 s on 16 vCPUs (AMD EPYC).", "PBEsol relaxation of a film, in VASP, 3 runs (6 atoms): 105 to 339 s each on 16 vCPUs (AMD EPYC, Intel Xeon).", "PBEsol single point of a film, in VASP, 3 runs (6 atoms): 144 to 209 s each on 16 vCPUs (AMD EPYC, Intel Xeon).", "PBEsol bands of a film, in VASP (6 atoms): 2,080 s on 16 vCPUs (Intel Xeon).", "PBEsol single point of a bulk crystal, in VASP (1 atoms): 209 s on 16 vCPUs (AMD EPYC).", "r²SCAN bands of a film, in VASP (6 atoms): 7,699 s on 16 vCPUs (Intel Xeon).", "r²SCAN single point of a film, in VASP (6 atoms): 819 s on 16 vCPUs (AMD EPYC).", "r²SCAN single point of a bulk crystal, in VASP (1 atoms): 310 s on 16 vCPUs (AMD EPYC).", "RPBE bands of a film, in VASP (6 atoms): 3,702 s on 16 vCPUs (Intel Xeon).", "RPBE single point of a film, in VASP (6 atoms): 243 s on 16 vCPUs (Intel Xeon).", "RPBE single point of a bulk crystal, in VASP (1 atoms): 166 s on 16 vCPUs (AMD EPYC)."]}